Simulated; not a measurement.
{"formula": "Y2Zn7In", "space_group": "P-4m2", "property": "optical response and colour of a metal", "method": {"name": "r²SCAN", "program": "dft", "known_error": "In our tests on 21 metals, its reflectance near 633 nm missed the measured one by 4 percentage points in the median, but by 19 to 28 in copper, TiN and AuAl₂, and in an earlier test by 38 in VN."}, "notes": ["The spectrum is that of independent particles, without local fields or spin–orbit coupling. The free electrons' damping isn't calculated, but taken as 0.1 eV. The transitions between bands are smeared by 0.1 eV, and their lifetimes, which would smooth peaks and dips, are left out.", "A reflectance is a flat surface's at normal incidence, and the colour is that of its mirror reflection in daylight. They and ε are means over polarisations. The film is free-standing and has that mean ε, and the sunlight is AM1.5G. The sphere is far smaller than the wavelength, and a value for a range is a mean over photon energy. The dip is the lowest clear local minimum from 390 to 750 nm, and its place is only rough.", "The lowest plasmon is taken as the first energy at which ε₁ rises through zero with an ε₂ under 2, or under 5 if that zero is sharp. The strongest peak of energy loss can lie far higher. Over 8 eV ε₁ often grazes zero, so the plasmon can be many eV wide, and another zero could have counted. Its energy hasn't been tested against measurement."], "structure": {"cell": {"a": 4.171, "c": 10.648}, "sites": [["Y", "2g", 0, 0.5, 0.2379], ["Zn", "1a", 0, 0, 0], ["Zn", "1b", 0.5, 0.5, 0], ["Zn", "1c", 0.5, 0.5, 0.5], ["Zn", "2g", 0, 0.5, 0.6502], ["Zn", "2g", 0, 0.5, 0.8728], ["In", "1d", 0, 0, 0.5]], "relaxed_in": "r²SCAN", "starting_structure": "a guess, made by putting other elements into a known structure and scaling its cell"}, "values": {"unscreened_plasma_energy_of_free_electrons_eV": 5.81, "least_unscreened_plasma_energy_over_polarisations_eV": 5.41, "polarisation_of_plasmon_and_onset": "none, as they are those of the mean ε", "lowest_plasmon_eV": 12.79, "interband_onset_eV": null, "reflectance_percent": {"450 nm": 47, "550 nm": 46, "633 nm": 48, "650 nm": 51}, "permittivity_at_633_nm": {"ε1": -2.2, "ε2": 11}, "dip_in_reflectance": {"wavelength_nm": 580, "reflectance_percent": 45}, "interband_ε2": {"0.5 eV": 46, "0.75 eV": 39, "1 eV": 28, "1.25 eV": 21, "1.5 eV": 12, "2 eV": 11, "3 eV": 14, "5 eV": 6.5}, "plasmonic_quality_−ε1/ε2_at_633_nm": 0.2, "colour_CIELAB": {"L*": 74, "a*": 1, "b*": -1, "C*": 2}, "sunlight_absorbed_by_an_opaque_piece_percent": 36, "daylight_through_a_10_nm_film_percent": 34, "width_of_hyperbolic_range_eV": 0.0, "absorption_of_a_small_sphere_in_water_um2_per_um3": {"400 to 700 nm": 18, "700 to 1350 nm": 5.8}, "mean_interband_ε2_from_800_to_2500_nm": 28}, "ground_state": {"method": "r²SCAN", "program": "dft", "energy_above_hull_meV_per_atom": 36, "magnetic_order": "none"}, "notes_on_the_results": {"notes": ["The free electrons' plasma energy is 5.81 eV (6.0 across c and 5.4 along c). The mean ε₁ first rises through zero at 2.11 eV, but with an ε₂ of 12 that is too damped to count as a plasmon. The lowest zero that is sharp, or has little loss, is the plasmon at 12.79 eV.", "Up to 8 eV, the mean ε₂ of the transitions between bands has a local peak of 16 at 3.3 eV. It is already over 1 at 0.3 eV, the lowest energy that is looked at, so no onset is given. A clear window, in which it stays under 1 just above the plasmon, is looked for only where the plasmon lies under 5 eV.", "The absorption of a small sphere of it in water has no strong, clear peak between 0.5 and 5 eV, but rises to 69 μm² per μm³ by 5 eV. The sphere's plasmon needs ε₁ near −3.5 and a small ε₂.", "From 2.91 eV to 3.28 eV, ε₁ is negative for one polarisation and positive for another, and that is the widest of several such stretches. But to count as hyperbolic it has to be larger in size than ε₂ in both, and no such range is 0.05 eV wide. Within that stretch it comes nearest at 3.14 eV, where ε is 2.1 + 16i across c and −1.9 + 14i along c."]}, "run_times": {"this_property": ["r²SCAN single point with independent-particle optics (10 atoms, 324 k-points, 162-point k-mesh for the optics, 127 bands, k·p interpolation between the k-points): 1.8 min on 4 vCPUs (Intel Xeon)."]}}